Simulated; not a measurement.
{"formula": "K2Li14Zr3O14", "space_group": "Immm", "property": "effective masses", "method": {"name": "r²SCAN without spin–orbit coupling or phonons, as the bare bands' conductivity masses, averaged over each edge's carriers at 300 K", "program": "The DFT code and BoltzTraP2 26.3.1", "known_error": "In our tests against HSE06 with spin–orbit coupling, r²SCAN's mean masses were 8% off for the electrons of 12 semiconductors and 13% off for the holes of nine, which were mostly too light."}, "notes": ["A carrier's mass is the harmonic mean over directions.", "The distance to the next band is the least at one k-point, among the states within 0.1 eV of the edge.", "Coordinates of k are in the reciprocal axes of the conventional cell.", "The remaining notes are on the crystal's structure and ground state.", "The gap in r²SCAN is typically 20 to 30% too narrow, by our tests."], "structure": {"cell": {"a": 7.25, "b": 7.773, "c": 12.468}, "sites": [["K", "4e", 0.2623, 0, 0], ["Li", "4g", 0, 0.3458, 0], ["Li", "8l", 0, 0.3581, 0.2706], ["Li", "16o", 0.2274, 0.3411, 0.1354], ["Zr", "2c", 0.5, 0.5, 0], ["Zr", "4i", 0, 0, 0.2277], ["O", "4f", 0.2121, 0.5, 0], ["O", "8l", 0, 0.1799, 0.3721], ["O", "8l", 0, 0.2093, 0.129], ["O", "8m", 0.2863, 0, 0.2453]], "relaxed_in": "r²SCAN", "starting_structure": "a measured one from the Crystallography Open Database"}, "values": {"electron_mass_mₑ": 1.1, "electron_masses_by_direction_mₑ": {"along b": 0.77, "along c": 1.1, "along a": 1.7}, "electron_density_of_states_mass_mₑ": 1.0, "effective_density_of_conduction_states_at_300_K_per_cm3": 2.6e+19, "conduction_bottom_at": "Γ", "distance_to_the_next_conduction_band_eV": 0.04, "hole_mass_mₑ": 2.8, "hole_masses_by_direction_mₑ": {"along a": 1.1, "along b": 11, "along c": 15}, "hole_density_of_states_mass_mₑ": 4.9, "effective_density_of_valence_states_at_300_K_per_cm3": 2.7e+20, "valence_top_at": "zone-boundary point k = (0, 0, 1)", "distance_to_the_next_valence_band_eV": 0.0}, "ground_state": {"method": "r²SCAN", "program": "dft", "energy_above_hull_meV_per_atom": 0, "magnetic_order": "none"}, "run_times": {"this_property": ["r²SCAN single point with band energies, 6 runs (33 atoms, 32 k-points): from 9 s (bands at 24 k-points) to 73 s (bands at 320 k-points) on 16 vCPUs (AMD EPYC), summing to 3.0 min.", "BoltzTraP2, band interpolation and Boltzmann transport (33 atoms, 11 bands, 461 irreducible k-points): 14 s on 4 vCPUs (AMD EPYC).", "Together these used 49 vCPU-minutes."]}}